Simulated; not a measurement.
{"formula": "Ni5InSi", "space_group": "P4/mmm", "property": "Bader charges", "method": {"name": "r²SCAN, with Bader's analysis of the density", "program": "our DFT code", "known_error": "In our tests on over 100 crystals, our DFT code's and VASP's mean charges of an element differed by 0.01 e in the median, and by about 0.3 e at most, in perchlorates, where our DFT code's match a calculation with all the electrons."}, "notes": ["Sites are numbered by element in the order of the structure's list, and are given only where an element's atoms differ by 0.05 e or more.", "A Bader charge is not an oxidation state: in a salt it's usually smaller, and in an alloy it also counts how the atoms share the space.", "Our own script averages the atoms' charges, and gives any maximum of the density on a bond between two like atoms of a non-metal or metalloid to those atoms.", "Electrons between the atoms, as in an electride, count as an atom's unless the density has a maximum there."], "values": {"mean_charges_e": {"Ni": -0.23, "In": 0.52, "Si": 0.62}, "charges_of_unlike_sites_e": {"Ni1": -0.15, "Ni2": -0.24}, "mean_basin_volumes_Å3": {"Ni": 12.4, "In": 14.4, "Si": 10.5}}, "structure": {"cell": {"a": 3.698, "c": 6.346}, "sites": [["Ni", "1a", 0, 0, 0], ["Ni", "4i", 0, 0.5, 0.2946], ["In", "1c", 0.5, 0.5, 0], ["Si", "1b", 0, 0, 0.5]], "relaxed_in": "r²SCAN", "starting_structure": "a calculated one from the Alexandria database"}, "ground_state": {"method": "r²SCAN", "program": "our DFT code", "energy_above_hull_meV_per_atom": 109, "magnetic_order": "none"}, "run_times": {"this_property": ["Our DFT code, r²SCAN single point with Bader charges (7 atoms, 980 k-points): 31 s on 4 vCPUs (Intel Xeon)."]}}